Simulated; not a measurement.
{"formula": "Ca2Pd3Ge", "space_group": "R-3m", "property": "Seebeck coefficient against doping and temperature", "of": {"carriers": "holes"}, "method": {"name": "Boltzmann equation at a constant relaxation time, on r²SCAN's bands with spin–orbit coupling", "program": "The DFT code and BoltzTraP2 26.3.1", "known_error": "In our tests on six undoped semimetals at 300 K, it had the wrong sign in four, and missed the measured coefficients by 9 to 177 μV/K. In later tests with the DFT code on ScAs and WSi₂, whose bands overlap by over 1 eV, it had the right signs, and missed their small coefficients by up to 7 μV/K. Our only test on a doped crystal whose bands overlap by over 0.1 eV in r²SCAN was Cu₃SbSe₄, which is really a semiconductor, and there it missed measured coefficients by up to 340 μV/K."}, "notes": ["Each mass is that of one parabolic band with as many holes and the same conductivity or Seebeck coefficient. Those are of the holes alone, and count the undoped crystal's own among them.", "The values without an axis are for grains of all orientations side by side.", "While one sign of carrier conducts, the coefficient depends on how the relaxation time changes with energy, and not on its length. The second set of values has scattering in proportion to the density of states, which in doped crystals missed measurements by more, nearly always falling short, and sometimes had the wrong sign. Among undoped semimetals it had the measured sign in CoSi, NbP, NbAs, TaAs and ScAs, but on r²SCAN's bands not in Fe₂VAl.", "Doping only moves the Fermi level in the static crystal's bands, which is crude at 10²¹ per cm³. Phonon drag and polarons are left out, and whether the crystal can be so doped or so heated isn't calculated."], "caution": "Some of these results are doubtful; see the notes after them.", "values": {"net_doping_per_cm3": [1e+18, 1e+19, 1e+20, 1e+21], "seebeck_coefficient_microvolt_per_K": {"300 K": [-8, -8, -8, -5], "600 K": [-13, -13, -13, -10], "900 K": [-17, -17, -17, -14]}, "seebeck_coefficient_with_scattering_by_density_of_states_microvolt_per_K": {"300 K": [0, 0, 0, -1], "600 K": [4, 4, 3, -2], "900 K": [6, 6, 6, 0]}, "seebeck_coefficient_by_axis_microvolt_per_K": {"a": {"300 K": [-2, -2, -2, 0], "600 K": [-4, -4, -4, 0], "900 K": [-6, -6, -6, -1]}, "c": {"300 K": [-13, -13, -13, -11], "600 K": [-22, -22, -22, -20], "900 K": [-27, -27, -27, -27]}}, "conductivity_over_relaxation_time_1e18_per_ohm_m_s": {"300 K": [350, 350, 350, 330], "600 K": [350, 350, 350, 330], "900 K": [360, 360, 350, 340]}, "conductivity_over_relaxation_time_by_axis_1e18_per_ohm_m_s": {"a": {"300 K": [250, 250, 250, 240], "600 K": [250, 250, 250, 250], "900 K": [250, 250, 250, 250]}, "c": {"300 K": [560, 560, 560, 500], "600 K": [560, 560, 560, 510], "900 K": [560, 560, 560, 510]}}, "undoped_seebeck_coefficient_microvolt_per_K": {"300 K": -8, "600 K": -13, "900 K": -17}, "undoped_seebeck_coefficient_with_scattering_by_density_of_states_microvolt_per_K": {"300 K": 0, "600 K": 4, "900 K": 6}, "undoped_seebeck_coefficient_by_axis_microvolt_per_K": {"a": {"300 K": -2, "600 K": -4, "900 K": -6}, "c": {"300 K": -13, "600 K": -22, "900 K": -27}}, "undoped_conductivity_over_relaxation_time_1e18_per_ohm_m_s": {"300 K": 350, "600 K": 350, "900 K": 360}, "undoped_conductivity_over_relaxation_time_by_axis_1e18_per_ohm_m_s": {"a": {"300 K": 250, "600 K": 250, "900 K": 250}, "c": {"300 K": 560, "600 K": 560, "900 K": 560}}, "undoped_carriers_of_each_sign_per_cm3": {"300 K": 1.7e+21, "600 K": 1.8e+21, "900 K": 2e+21}, "fermi_level_below_the_valence_band_top_eV": {"300 K": [0.72, 0.72, 0.73, 0.8], "600 K": [0.73, 0.73, 0.73, 0.8], "900 K": [0.74, 0.74, 0.74, 0.8]}, "conductivity_mass_in_electron_masses": {"300 K": [0.39, 0.39, 0.4, 0.43], "600 K": [0.4, 0.4, 0.41, 0.44], "900 K": [0.42, 0.42, 0.42, 0.45]}, "seebeck_mass_in_electron_masses": {"300 K": [0.8, 0.8, 0.81, 0.93], "600 K": [0.83, 0.83, 0.84, 0.91], "900 K": [0.85, 0.85, 0.85, 0.89]}, "overlap_of_these_bands_eV": 1.32}, "structure": {"cell": {"a": 5.614, "c": 12.318}, "sites": [["Ca", "6c", 0, 0, 0.3716], ["Pd", "9d", 0.5, 0, 0.5], ["Ge", "3a", 0, 0, 0]], "relaxed_in": "r²SCAN", "starting_structure": "a calculated one from the Materials Project"}, "ground_state": {"method": "r²SCAN", "program": "dft", "energy_above_hull_meV_per_atom": 0, "magnetic_order": "none"}, "notes_on_the_results": {"notes": ["The undoped crystal's own electrons and holes change the coefficient by 10 μV/K or more up to 10²¹ per cm³ at 300 K, up to 10²¹ at 600 K and up to 10²¹ at 900 K, and the second set's often at heavier doping and lower temperature too. Those values, of which some even have their sign reversed, hang on the overlap, and on giving electrons and holes the same relaxation time.", "The bands have an overlap of 1.32 eV, against an overlap of 1.35 eV without spin–orbit coupling. A narrow gap or an overlap can change much with the method, and these results with it.", "Within 0.3 eV of their top, the valence bands have maxima at the zone-boundary point k = (0, 0, 1.5) (one valley). Here k is in the reciprocal axes of the conventional cell. Valleys with a barrier of under 15 meV between them count as one.", "BoltzTraP2 interpolated the bands from 813 k-points that symmetry leaves distinct, and misses further points in and around the overlap by about 9 meV.", "If the real crystal has a gap, even HSE06 may leave it too narrow or closed, since the structure was relaxed without one, which can move the bonds that set it.", "The undoped values hang on the overlap, and the coefficient above all on the assumption that electrons and holes have the same relaxation time. At 600 and 900 K the two sets disagree even in its sign, so the bands alone don't settle it.", "No doping that was calculated gives the coefficient the carriers' own sign, so they have no power factor."]}, "run_times": {"this_property": ["r²SCAN+SOC single point with band energies, 4 runs (6 atoms, 8×8×8 k-mesh): from 16 s (bands at 44 k-points) to 46 s (bands at 260 k-points) on 16 vCPUs, summing to 2.0 min.", "BoltzTraP2, band interpolation and Boltzmann transport (6 atoms, 8 bands, 813 irreducible k-points): 38 s on 4 vCPUs (Intel Xeon).", "BoltzTraP2, band interpolation and search for valleys (6 atoms, 8 bands, 813 irreducible k-points): 33 s on 4 vCPUs (Intel Xeon).", "Together these used 37 vCPU-minutes."]}}